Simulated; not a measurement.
{"formula": "LaIn2Ga", "space_group": "P4/mmm", "property": "orbital make-up of the electronic states", "method": {"name": "r²SCAN, with Löwdin's projections of the states", "program": "our DFT code", "known_error": "In our tests on 61 crystals, our DFT code and VASP agreed within 0.05 eV on a centre and 1 point on a share nine times in ten, but another choice of orbitals often changes a share by 10 to 60% of itself, and typically moves a centre by 0.1 eV, or by 0.3 for an early metal's d and 0.7 for a metal's p."}, "notes": ["Our DFT code projects the states on free atoms' orbitals, made orthogonal by Löwdin's method, and our own script averages over energy, so counts and shares are approximate.", "A shell's centre is the mean energy of the middle 80% of its filled states, over all its element's atoms, and its marks are the means around their 10% and 90% points. Its count includes its share of the bonds, so a formally empty shell has one too.", "Energies are from the Fermi level, and states are counted down to −12 eV, or −17 for La 5d, In 5s, In 5p, Ga 4s and Ga 4p. A shell may have gaps between its marks, so its centre is a mean and needn't be a level. Weight in a distant band can pull a mark far out, and the centre too.", "Densities of states are of both spins, and are converged to about 5%, except beside narrow peaks and in dips. Those at the Fermi level are averaged over about 0.1 eV, so beside a steep edge they take in its tail.", "The rest of the states lies in shells that aren't named, such as most elements' outer s, or in no orbital, as between the atoms. Most metals' empty p shells aren't projected on, so their neighbours' counts and shares take in part of that weight.", "The d shell of La is wide enough to take in part of the neighbours' states, so its weight in the filled states and at the Fermi level can be too high.", "The f shell of La is empty in the free atom, so its count is mixed in from other states, and its weight in the filled states and at the Fermi level depends much on the projection.", "These states are calculated without spin–orbit coupling, which would split In 5p."], "structure": {"cell": {"a": 4.598, "c": 4.809}, "sites": [["La", "1a", 0, 0, 0], ["In", "2e", 0, 0.5, 0.5], ["Ga", "1c", 0.5, 0.5, 0]], "relaxed_in": "r²SCAN", "starting_structure": "a calculated one from the Alexandria database"}, "values": {"filled_shells": {"La 5d": {"electrons_per_atom": 2.5, "centre_eV": -2.11, "lower_mark_eV": -5.8, "upper_mark_eV": -0.4}, "La 4f": {"electrons_per_atom": 0.1, "centre_eV": -1.23, "lower_mark_eV": -4.2, "upper_mark_eV": -0.1}, "In 5s": {"electrons_per_atom": 1.1, "centre_eV": -5.12, "lower_mark_eV": -7.7, "upper_mark_eV": -2.3}, "In 5p": {"electrons_per_atom": 1.8, "centre_eV": -2.63, "lower_mark_eV": -7.0, "upper_mark_eV": -0.5}, "Ga 4s": {"electrons_per_atom": 1.3, "centre_eV": -5.51, "lower_mark_eV": -7.6, "upper_mark_eV": -2.5}, "Ga 4p": {"electrons_per_atom": 1.8, "centre_eV": -2.26, "lower_mark_eV": -7.0, "upper_mark_eV": -0.5}}, "states_at_the_fermi_level_per_eV_per_atom": 0.53, "mean_states_per_eV_per_atom_in_ranges_from_the_fermi_level": {"−1.5 to 0 eV": 0.68, "−0.3 to 0 eV": 0.55, "0 to 0.3 eV": 0.43, "0 to 1.5 eV": 0.48}, "shares_at_the_fermi_level_percent": {"La 5d": 30, "In 5p": 30, "Ga 4p": 18, "In 5s": 8, "La 4f": 6, "Ga 4s": 5, "the rest": 3}, "states_at_the_fermi_level_per_eV_per_atom_of_its_element": {"La 5d": 0.64, "La 4f": 0.14, "In 5s": 0.087, "In 5p": 0.32, "Ga 4s": 0.1, "Ga 4p": 0.37}}, "ground_state": {"method": "r²SCAN", "program": "our DFT code", "energy_above_hull_meV_per_atom": 92, "magnetic_order": "none"}, "notes_on_the_results": {"notes": ["Within 1.5 eV of the Fermi level the density of states, per eV and atom and averaged over about 0.1 eV, is highest (1.02) at −1.15 eV. It stays above half of that from −1.73 to −0.68 eV, which reaches beyond those 1.5 eV. Within 1.5 eV of the Fermi level it is lowest (0.34) at +0.30 eV."]}, "run_times": {"this_property": ["Our DFT code, r²SCAN single point with density of states (4 atoms, 8×8×8 k-mesh, 14×14×14 k-mesh for the density of states): 24 s on 4 vCPUs (AMD EPYC)."]}}